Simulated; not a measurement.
{"formula": "Li2ClF", "space_group": "P4/nmm", "property": "orbital make-up of the electronic states", "method": {"name": "r²SCAN, with Löwdin's projections of the states", "program": "our DFT code", "known_error": "In our tests on 61 crystals, our DFT code and VASP agreed within 0.05 eV on a centre and 1 point on a share nine times in ten, but another choice of orbitals often changes a share by 10 to 60% of itself, and typically moves a centre by 0.1 eV, or by 0.3 for an early metal's d and 0.7 for a metal's p."}, "notes": ["Our DFT code projects the states on free atoms' orbitals, made orthogonal by Löwdin's method, and our own script averages over energy, so counts and shares are approximate.", "A shell's centre is the mean energy of the middle 80% of its filled states, over all its element's atoms, and its marks are the means around their 10% and 90% points. Its count includes its share of the bonds, so a formally empty shell has one too.", "What a shell has below the lowest energy that is counted, as in the 2s bands of N, O and F, is left out, so its count can be short.", "Energies are from the valence-band top, and states are counted down to −12 eV. A shell may have gaps between its marks, so its centre is a mean and needn't be a level. Weight in a distant band can pull a mark far out, and the centre too.", "The shares of the highest filled and the lowest empty state are means over any states that are degenerate with them. Those within 0.3 eV can differ, since a flatter band nearby can outweigh that state.", "The remaining notes are on the crystal's structure and ground state.", "The gap of a halide in r²SCAN is typically 25 to 35% too narrow, by our tests."], "caution": "Some of these results are doubtful; see the notes after them.", "structure": {"origin_choice": 2, "cell": {"a": 3.641, "c": 7.669}, "sites": [["Li", "2a", 0.75, 0.25, 0], ["Li", "2c", 0.25, 0.25, 0.3367], ["Cl", "2c", 0.25, 0.25, 0.6663], ["F", "2c", 0.25, 0.25, 0.0791]], "relaxed_in": "r²SCAN", "starting_structure": "a calculated one from the Alexandria database"}, "values": {"filled_shells": {"Cl 3p": {"electrons_per_atom": 5.7, "centre_eV": -0.93, "lower_mark_eV": -2.2, "upper_mark_eV": -0.2}, "F 2p": {"electrons_per_atom": 5.8, "centre_eV": -3.36, "lower_mark_eV": -4.0, "upper_mark_eV": -2.5}}, "shares_within_0.3_eV_of_the_valence_band_top_percent": {"Cl 3p": 96, "F 2p": 3, "the rest": 1}, "shares_within_0.3_eV_of_the_conduction_band_bottom_percent": {"Cl 3p": 2, "F 2p": 1, "the rest": 98}, "shares_of_the_highest_filled_state_percent": {"Cl 3p": 99, "F 2p": 1}, "shares_of_the_lowest_empty_state_percent": {"the rest": 100}}, "ground_state": {"method": "r²SCAN", "program": "our DFT code", "energy_above_hull_meV_per_atom": 28, "magnetic_order": "none"}, "notes_on_the_results": {"notes": ["The rest of the states lies in shells that aren't named, such as most elements' outer s, or in no orbital, as between the atoms. At the conduction-band bottom it is so large that the named shells are a poor description. Most metals' empty p shells aren't projected on, so their neighbours' counts and shares take in part of that weight."]}, "run_times": {"this_property": ["Our DFT code, r²SCAN single point with density of states (8 atoms, 196 k-points, 1,800-point k-mesh for the density of states): 13 s on 4 vCPUs (Intel Xeon)."]}}